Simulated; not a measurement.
{"series": "Ions by the loss of NMe2 from Ru(NMe2)ₙ, in the gas", "what_changes": "the number of NMe2 ligands, n", "about": "These values are gathered from the members' own records, and the series may have further members that aren't given here. A pair of members is compared in the methods that have both. The methods disagree on it if two put it in opposite orders, each by more than any stated margin, and it's otherwise too close to tell if one is within that margin. Signs are counted likewise. A percentage is null where the mean size is within the margin. Agreement between methods doesn't show that they're right.", "quantities": [{"quantity": "the threshold at 0 K of dissociative attachment, with the electron on what is lost, in eV", "methods_and_checks": ["A threshold is the least energy that an electron has to bring for the parts at rest, with no barrier or resonance calculated, and a negative one means that the step gives out energy. Single points in PySCF, in a triple-zeta basis with diffuse functions (quadruple zeta for CCSD(T)), on ωB97X-D3(BJ) structures, with a shared spin–orbit shift and, unless the value is vertical, zero-point energy. A member may never have been made. Each ion has the lowest form that any start reached. Other isomers weren't searched for, and may lie lower. Thresholds of attachment aren't checked against measurements."], "members": [{"member": "e⁻ + Ru(NMe2) → Ru + NMe2⁻", "note": "One determinant may give only part of the spin–orbit lowering of the free Ru, so thresholds that produce it may be too high.", "ωB97M-V": 1.86, "PBE0-D3(BJ)": 1.79, "r²SCAN-D4": 1.9, "B2GP-PLYP-D3(BJ)": 1.83, "CCSD(T)": 1.79}, {"member": "e⁻ + Ru(NMe2)2 → Ru(NMe2) + NMe2⁻", "ωB97M-V": 2.32, "PBE0-D3(BJ)": 2.41, "r²SCAN-D4": 2.52, "B2GP-PLYP-D3(BJ)": 2.56, "CCSD(T)": 2.59}, {"member": "e⁻ + Ru(NMe2)3 → Ru(NMe2)2 + NMe2⁻", "ωB97M-V": 2.49, "PBE0-D3(BJ)": 2.59, "r²SCAN-D4": 2.56, "B2GP-PLYP-D3(BJ)": 2.72}], "agreement": {"margin": 0.05, "all methods": {"on_each_member's_sign": {"agree": 3, "disagree": 0}, "on_each_pair's_order": {"agree": 2, "disagree": 0, "too_close_to_tell": 1}}, "PBE0-D3(BJ) against ωB97M-V": {"on_each_member's_sign": {"agree": 3, "disagree": 0}, "on_each_pair's_order": {"agree": 3, "disagree": 0}, "mean_difference": 0.04, "mean_absolute_difference_as_percent_of_the_mean_size": 3.9, "mean_absolute_difference_in_changes_between_members_as_percent_of_their_mean_size": 27.0}, "r²SCAN-D4 against ωB97M-V": {"on_each_member's_sign": {"agree": 3, "disagree": 0}, "on_each_pair's_order": {"agree": 2, "disagree": 0, "too_close_to_tell": 1}, "mean_difference": 0.103, "mean_absolute_difference_as_percent_of_the_mean_size": 4.6, "mean_absolute_difference_in_changes_between_members_as_percent_of_their_mean_size": 25.4}, "B2GP-PLYP-D3(BJ) against ωB97M-V": {"on_each_member's_sign": {"agree": 3, "disagree": 0}, "on_each_pair's_order": {"agree": 3, "disagree": 0}, "mean_difference": 0.147, "mean_absolute_difference_as_percent_of_the_mean_size": 7.5, "mean_absolute_difference_in_changes_between_members_as_percent_of_their_mean_size": 42.9}, "CCSD(T) against ωB97M-V": {"on_each_member's_sign": {"agree": 2, "disagree": 0}, "on_each_pair's_order": {"agree": 1, "disagree": 0}, "mean_difference": 0.1, "mean_absolute_difference_as_percent_of_the_mean_size": 8.1, "mean_absolute_difference_in_changes_between_members_as_percent_of_their_mean_size": 73.9}}}, {"quantity": "the threshold at 0 K of dissociative ionisation, in eV", "methods_and_checks": ["A threshold is the least energy that an electron has to bring for the parts at rest, with no barrier or resonance calculated, and a negative one means that the step gives out energy. Single points in PySCF, in a triple-zeta basis with diffuse functions (quadruple zeta for CCSD(T)), on ωB97X-D3(BJ) structures, with a shared spin–orbit shift and, unless the value is vertical, zero-point energy. A member may never have been made. Each ion has the lowest form that any start reached. Other isomers weren't searched for, and may lie lower. The check that follows covers only the members that are marked as within it. On 16 measured thresholds of dissociative ionisation (of halomethanes, three hydrides and three carbonyls), ωB97M-V is off by a mean of 0.25 eV (2.1%), which passes the limit of 3% that was set beforehand, as do its trends."], "members": [{"member": "e⁻ + Ru(NMe2) → Ru⁺ + NMe2 + 2 e⁻", "note": "One determinant may give only part of the spin–orbit lowering of the free Ru⁺, so thresholds that produce it may be too high.", "ωB97M-V": 9.21, "PBE0-D3(BJ)": 9.5, "r²SCAN-D4": 9.81, "B2GP-PLYP-D3(BJ)": 9.45, "CCSD(T)": 9.51}, {"member": "e⁻ + Ru(NMe2)2 → Ru(NMe2)⁺ + NMe2 + 2 e⁻", "note": "The methods disagree on the spin of Ru(NMe2)⁺: the triplet is lower in ωB97M-V, by up to 0.07 eV. The relaxed Ru(NMe2)⁺ is taken as the quintet in every method. The singlet of Ru(NMe2)⁺ lies too close to its quintet to be sure of its spin.", "ωB97M-V": 9.53, "PBE0-D3(BJ)": 9.48, "r²SCAN-D4": 9.59, "B2GP-PLYP-D3(BJ)": 9.8, "CCSD(T)": 9.86}, {"member": "e⁻ + Ru(NMe2)3 → Ru(NMe2)2⁺ + NMe2 + 2 e⁻", "note": "In the reference determinant of B2GP-PLYP-D3(BJ), Ru(NMe2)2⁺ is a mixture of spins (⟨S²⟩ is 0.95, against 0.75 for a pure doublet), which makes B2GP-PLYP-D3(BJ) less sure.", "ωB97M-V": 9.36, "PBE0-D3(BJ)": 9.27, "r²SCAN-D4": 9.17, "B2GP-PLYP-D3(BJ)": 9.42}], "agreement": {"margin": 0.05, "all methods": {"on_each_member's_sign": {"agree": 3, "disagree": 0}, "on_each_pair's_order": {"agree": 1, "disagree": 2}}, "PBE0-D3(BJ) against ωB97M-V": {"on_each_member's_sign": {"agree": 3, "disagree": 0}, "on_each_pair's_order": {"agree": 1, "disagree": 1, "too_close_to_tell": 1}, "mean_difference": 0.05, "mean_absolute_difference_as_percent_of_the_mean_size": 1.5, "mean_absolute_difference_in_changes_between_members_as_percent_of_their_mean_size": 118.8}, "r²SCAN-D4 against ωB97M-V": {"on_each_member's_sign": {"agree": 3, "disagree": 0}, "on_each_pair's_order": {"agree": 1, "disagree": 2}, "mean_difference": 0.157, "mean_absolute_difference_as_percent_of_the_mean_size": 3.0, "mean_absolute_difference_in_changes_between_members_as_percent_of_their_mean_size": 246.9}, "B2GP-PLYP-D3(BJ) against ωB97M-V": {"on_each_member's_sign": {"agree": 3, "disagree": 0}, "on_each_pair's_order": {"agree": 2, "disagree": 0, "too_close_to_tell": 1}, "mean_difference": 0.19, "mean_absolute_difference_as_percent_of_the_mean_size": 2.0, "mean_absolute_difference_in_changes_between_members_as_percent_of_their_mean_size": 65.6}, "CCSD(T) against ωB97M-V": {"on_each_member's_sign": {"agree": 2, "disagree": 0}, "on_each_pair's_order": {"agree": 1, "disagree": 0}, "mean_difference": 0.315, "mean_absolute_difference_as_percent_of_the_mean_size": 3.4, "mean_absolute_difference_in_changes_between_members_as_percent_of_their_mean_size": 9.4}}}, {"quantity": "the threshold at 0 K of dissociative attachment, with the electron on what remains, in eV", "methods_and_checks": ["A threshold is the least energy that an electron has to bring for the parts at rest, with no barrier or resonance calculated, and a negative one means that the step gives out energy. Single points in PySCF, in a triple-zeta basis with diffuse functions (quadruple zeta for CCSD(T)), on ωB97X-D3(BJ) structures, with a shared spin–orbit shift and, unless the value is vertical, zero-point energy. A member may never have been made. Each ion has the lowest form that any start reached. Other isomers weren't searched for, and may lie lower. Thresholds of attachment aren't checked against measurements."], "members": [{"member": "e⁻ + Ru(NMe2) → Ru⁻ + NMe2", "note": "One determinant may give only part of the spin–orbit lowering of the free Ru⁻, so thresholds that produce it may be too high.", "ωB97M-V": 1.38, "PBE0-D3(BJ)": 1.42, "r²SCAN-D4": 1.46, "B2GP-PLYP-D3(BJ)": 1.44, "CCSD(T)": 1.27}, {"member": "e⁻ + Ru(NMe2)2 → Ru(NMe2)⁻ + NMe2", "note": "In ωB97M-V, Ru(NMe2)⁻ is a mixture of spins (⟨S²⟩ is 2.46, against 2.00 for a pure triplet), and no energy is corrected for that.", "ωB97M-V": 2.1, "PBE0-D3(BJ)": 2.2, "r²SCAN-D4": 2.21, "B2GP-PLYP-D3(BJ)": 2.44, "CCSD(T)": 2.29}, {"member": "e⁻ + Ru(NMe2)3 → Ru(NMe2)2⁻ + NMe2", "note": "The methods disagree on the spin of Ru(NMe2)2⁻: the doublet is lower in B2GP-PLYP-D3(BJ), by up to 0.06 eV. The relaxed Ru(NMe2)2⁻ is taken as the quartet in every method.", "ωB97M-V": 1.98, "PBE0-D3(BJ)": 2.17, "r²SCAN-D4": 2.16, "B2GP-PLYP-D3(BJ)": 2.33}], "agreement": {"margin": 0.05, "all methods": {"on_each_member's_sign": {"agree": 3, "disagree": 0}, "on_each_pair's_order": {"agree": 2, "disagree": 0, "too_close_to_tell": 1}}, "PBE0-D3(BJ) against ωB97M-V": {"on_each_member's_sign": {"agree": 3, "disagree": 0}, "on_each_pair's_order": {"agree": 2, "disagree": 0, "too_close_to_tell": 1}, "mean_difference": 0.11, "mean_absolute_difference_as_percent_of_the_mean_size": 6.0, "mean_absolute_difference_in_changes_between_members_as_percent_of_their_mean_size": 20.8}, "r²SCAN-D4 against ωB97M-V": {"on_each_member's_sign": {"agree": 3, "disagree": 0}, "on_each_pair's_order": {"agree": 2, "disagree": 0, "too_close_to_tell": 1}, "mean_difference": 0.123, "mean_absolute_difference_as_percent_of_the_mean_size": 6.8, "mean_absolute_difference_in_changes_between_members_as_percent_of_their_mean_size": 13.9}, "B2GP-PLYP-D3(BJ) against ωB97M-V": {"on_each_member's_sign": {"agree": 3, "disagree": 0}, "on_each_pair's_order": {"agree": 3, "disagree": 0}, "mean_difference": 0.25, "mean_absolute_difference_as_percent_of_the_mean_size": 13.7, "mean_absolute_difference_in_changes_between_members_as_percent_of_their_mean_size": 40.3}, "CCSD(T) against ωB97M-V": {"on_each_member's_sign": {"agree": 2, "disagree": 0}, "on_each_pair's_order": {"agree": 1, "disagree": 0}, "mean_difference": 0.04, "mean_absolute_difference_as_percent_of_the_mean_size": 8.6, "mean_absolute_difference_in_changes_between_members_as_percent_of_their_mean_size": 41.7}}}]}